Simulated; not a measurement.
{"formula": "Nb2VFe", "space_group": "P4/mmm", "property": "magnetic moments under pressure", "method": {"name": "r²SCAN, from cells of slightly less and more volume with the shape and atoms relaxed, at 0 K", "program": "dft", "known_error": "In our tests of r²SCAN on three strongly magnetic metals, the net moment's fall with pressure was within 12% of the measured one in two of them, but three times too small in YFe₂, and in 29 crystals whose d ln m/d ln V was 1 or more, another meta-GGA found no magnetic order in half, and typically differed by a factor of two in the rest."}, "notes": ["The remaining notes are on the crystal's structure and ground state.", "r²SCAN puts the magnetic metals Cr, Fe and Co too low in energy beside many of their compounds, so one that has been made can seem unstable, most of all where that element is among its competing phases.", "r²SCAN can give a metal moments that are too large, or that the real one lacks, and can choose the wrong order."], "caution": "Some of these results are doubtful; see the notes after them.", "values": {"log_moment_slope_with_log_volume": null, "hydrostatic_bulk_modulus_GPa": null}, "structure": {"cell": {"a": 3.11, "c": 6.249}, "sites": [["Nb", "2g", 0, 0, 0.2544], ["V", "1c", 0.5, 0.5, 0], ["Fe", "1d", 0.5, 0.5, 0.5]], "relaxed_in": "r²SCAN", "starting_structure": "a calculated one from the Alexandria database"}, "ground_state": {"method": "r²SCAN", "program": "dft", "energy_above_hull_meV_per_atom": 81, "magnetic_order": "ferrimagnetic"}, "notes_on_the_results": {"notes": ["Under pressure the cell's shape doesn't follow smoothly, so the numbers that follow may be far off, and don't count as results. With 2% less and more volume (steps of 0.02 in ln V), and the shape and atoms relaxed, in the same magnetic order, the pressure changes by +3.62 and −3.08 GPa, which is a bulk modulus of 168 GPa. Each 1% of volume changes a by 0.32% and c by 0.35%. The integral of the spin density's size, which is 0.81 μB per atom, changes by −7.11% when squeezed and by +10.37% when stretched, so d ln m/d ln V is 4.37. The net moment changes by +0.051 and −0.171 μB per formula unit."]}, "run_times": {"this_property": ["r²SCAN relaxation in a fixed cell, 7 runs (4 atoms, 3,388 k-points, spin-polarised): from 12 s to 37 s (both of those: 3 steps) on 16 vCPUs, summing to 2.4 min."]}}